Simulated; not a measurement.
{"formula": "Mg6NiCoO8", "space_group": "P4/mmm", "property": "altermagnetism and spin splitting", "method": {"name": "r²SCAN+U (U = 2.4 eV on Ni and 2.3 eV on Co)", "program": "dft", "known_error": "Its classing of a given order agreed with a second analysis for all 137 antiferromagnets in our tests, so it is as sure as the calculated order and structure."}, "notes": ["The remaining notes are on the crystal's structure and ground state.", "In our tests on oxides, the gap in r²SCAN with a U missed measured ones by 0.5 eV on average, and was about as often too wide as too narrow.", "r²SCAN+U can choose the wrong magnetic order, or give one to a crystal that really has none."], "caution": "The crystal's structure or ground state is in some doubt; see the notes after the results.", "structure": {"cell": {"a": 4.21, "c": 8.411}, "sites": [["Mg", "1a", 0, 0, 0], ["Mg", "1c", 0.5, 0.5, 0], ["Mg", "4i", 0, 0.5, 0.2516], ["Ni", "1b", 0, 0, 0.5], ["Co", "1d", 0.5, 0.5, 0.5], ["O", "2e", 0, 0.5, 0.5], ["O", "2f", 0, 0.5, 0], ["O", "2g", 0, 0, 0.2504], ["O", "2h", 0.5, 0.5, 0.2474]], "relaxed_in": "r²SCAN+U (U = 2.4 eV on Ni and 2.3 eV on Co)", "starting_structure": "a calculated one from the Materials Project"}, "values": {"is_altermagnet": false, "largest_spin_moment_within_a_sphere_μB": 2.58}, "ground_state": {"method": "r²SCAN+U", "program": "dft", "energy_above_hull_meV_per_atom": 5, "magnetic_order": "antiferromagnetic"}, "notes_on_the_results": {"notes": ["In the calculated order, spins are opposed in half of the Co–Ni pairs at 2.98 Å and in all of the Co–Co pairs at 4.21 Å. The real crystal's pattern can be another.", "It isn't an altermagnet, since a translation takes one spin's atoms to the other's, which makes the two spins' bands the same at every k-point. None of the orders that were searched is one.", "The remaining notes are on the crystal's structure and ground state.", "Another structure of this formula, one from the Materials Project in space group P4/mmm too but with its atoms arranged differently, lies 5 meV per atom below the crystal."]}}